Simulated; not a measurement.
{"material": "Im-3m Li(110) on P6₃/mmc ScTe(10-11)", "family": "joints between two conductors", "design": {"substrate": "ScTe", "film": "Li", "fit": 1}, "method": "One abrupt interface between two stoichiometric slabs in vacuum, at 0 K, with the film strained to the substrate. Indices are on the axes of each space group's standard setting. Each crystal was relaxed beforehand in r²SCAN+rVV10 in VASP. The learned potential PET-MAD ranked its faces and endings, and with D3 chose the arrangement, and but for magnetic metals and some other magnets set the film's thinning and inner displacements and each slab's far face, which DFT holds as they are. r²SCAN+rVV10 in our DFT code (PAW, 480 eV, dipole correction) relaxed up to 6 Å on each side of the interface, and the same atoms of each slab alone, for up to three pairs of endings. The values are those of the pair with the highest work of separation less the cost of its two cuts, which is the potential's less what the bare slabs gain in DFT.", "check_against_measurements": {"summary": "The works were compared with published values for 30 pairs. The 6 pairs of solid elements, whose values rest on estimated surface energies, were 0.27 J/m² off (root mean square), but the 24 of a metal on a carbide, nitride or boride, mostly measured as liquid drops and then raised by 28% (the median by which the solid metals' calculated surface energies exceed their liquids' measured surface tensions), were 1.3 J/m² too high on average, and their differences hardly beat predicting none (1.15 against 1.26 J/m²). The work functions of 41 faces, nearly all of elements, were 0.31 eV off, and 0.11 eV too low on average. Works between other compounds, and the distance, are unchecked. About a fifth of the library was added after this comparison: most of its magnets, ordered alloys and semimetals, every crystal of over 24 atoms, and those with Pr, Nd or a noble gas.", "properties": {"work of separation": {"bar": "missed, with an error in a change of 1.18 J/m², against a bar of 0.45 and 1.44 for predicting no change", "least_change_taken_as_resolved": "1.45 J/m²"}, "contact potential": {"bar": "missed, with an error in a change of 0.41 eV, against a bar of 0.30 and 0.82 for predicting no change", "least_change_taken_as_resolved": "0.45 eV"}}}, "warnings": ["Nothing tests how far the two crystals would react in time, or whether this interface could be grown. Other faces, endings or oxygen contents can give very different values."], "caution": "Some of these results are doubtful; see the notes after them.", "substrate": {"formula": "ScTe", "space_group": "P6_3/mmc", "lattice_lengths_A": [4.122, 4.122, 13.718], "face": "(10-11)", "cells_in_the_ending": 1, "outer_planes_before_relaxing": "Te, Sc at 0.7 Å, ScTe at 1.4 Å, Sc at 1.6 Å (the cut goes through a plane of Te₂, and leaves it partly filled, with Te)", "on_the_relaxed_bare_face": "each element's outermost atom lies at a depth of 0.0 Å for Te and 1.0 Å for Sc", "bare_work_function_eV": 3.6}, "film": {"formula": "Li", "space_group": "Im-3m", "lattice_lengths_A": [3.474, 3.474, 3.474], "face": "(110)", "cells_in_the_ending": 1, "outer_planes_before_relaxing": "Li, Li at 2.5 Å", "note": "The lattice lengths are the unstrained crystal's, and the bare levels the strained film's.", "bare_work_function_eV": 3.3}, "fit": "14 cells of Li(110) on 2 of ScTe(10-11), with [1-12] along [1-210], in 116.9 Å² and 134 atoms; the film is strained by +2.1% and −4.2% in the plane and +1.7% along its normal", "values": {"work_of_separation_J_per_m2": 1.22, "shortest_distance_across_A": 2.71, "contact_potential_eV": -0.31}, "standard_errors": {}, "definitions": {"work_of_separation_J_per_m2": "The energy to part the interface into two relaxed slabs, with the film still strained.", "shortest_distance_across_A": "The shortest distance between an atom of the substrate and one of the film.", "contact_potential_eV": "The film's work function less the substrate's, on the bare faces that join."}, "search": ["the learned potential PET-MAD, with D3's dispersion, relaxed 32 placings of 2 pairs of endings, and has a work of separation of 1.27 J/m² for this one", "ScTe ends, before relaxing and in one cell of its face, in Te, Sc at 0.7 Å, ScTe at 1.4 Å, Sc at 1.6 Å (the cut goes through a plane of Te₂, and leaves it partly filled, with Te)"], "other_endings": ["in the same DFT with ScTe ending in Te₂, Sc at 1.0 Å, ScTe at 1.6 Å, Sc at 1.9 Å (the cut goes through a plane of Te₃, and leaves it partly filled, with Te₂), which ranks 0.23 J/m² behind: contact potential −0.83 eV and work of separation 1.00 J/m², with a bare work function of 4.13 eV for ScTe and Li–Te nearest across (its joined cell's furthest atom, of Li, moved 2.15 Å; less sure, for a rearranged joined cell and the start of a reaction or of mixing)"], "bonding": "shortest distance across 2.71 Å (Li–Te, the film's atom first); contacts within 1.17 times their covalent radii and 0.7 Å of both atoms' shortest: Li–Te 15.4 per nm² at 2.71–3.08 Å, Li–Sc 23.1 per nm² at 3.11–3.47 Å", "structure": {"cell_A": [[-8.244, 0.0, 0.0], [-2.061, -14.175, 0.0], [0.0, 0.0, 38.4]], "symbols": "Te Te Sc Sc Te Sc Sc Te Te Te Sc Sc Te Sc Sc Te Te Te Sc Sc Te Sc Sc Te Te Te Sc Sc Te Sc Sc Te Te Te Sc Sc Te Sc Sc Te Te Te Sc Sc Te Sc Sc Te Te Te Sc Sc Te Sc Sc Te Te Te Sc Sc Te Sc Sc Te Li Li Li Li Li Li Li Li Li Li Li Li Li Li Li Li Li Li Li Li Li Li Li Li Li Li Li Li Li Li Li Li Li Li Li Li Li Li Li Li Li Li Li Li Li Li Li Li Li Li Li Li Li Li Li Li Li Li Li Li Li Li Li Li Li Li Li Li Li Li", "substrate_atoms": 64, "positions_from_the_learned_potential_A": [[-4.12, -10.39, 6.9], [-6.19, -6.5, 7.18], [-4.13, -4.63, 8.18], [-6.18, -11.39, 8.58], [-6.18, -2.56, 8.4], [-4.12, -8.03, 8.63], [-4.12, -0.9, 9.58], [-4.12, -13.0, 10.03], [-6.18, -9.27, 10.38], [-4.12, -5.76, 10.72], [-6.18, -3.67, 11.19], [-4.12, -10.66, 11.95], [-4.12, -1.86, 12.16], [-6.18, -7.15, 12.27], [-4.12, -14.09, 12.84], [-6.18, -12.05, 13.54], [-4.12, -8.44, 13.83], [-6.18, -4.82, 14.12], [-4.12, -2.78, 14.82], [-6.18, -9.75, 15.3], [-6.18, -0.83, 15.52], [-4.13, -6.22, 15.7], [-6.19, -13.3, 16.75], [-4.13, -11.1, 16.9], [-6.18, -7.59, 17.24], [-4.13, -4.0, 17.64], [-6.15, -1.89, 18.11], [-4.11, -8.81, 18.87], [-4.14, -0.35, 19.55], [-6.3, -5.48, 19.14], [-4.15, -12.45, 19.36], [-6.18, -10.45, 20.29], [-8.24, -10.39, 6.9], [-2.06, -6.5, 7.18], [-8.25, -4.63, 8.18], [-2.06, -11.39, 8.58], [-2.06, -2.56, 8.4], [-8.25, -8.03, 8.63], [-8.25, -0.9, 9.58], [-8.25, -13.0, 10.03], [-2.06, -9.27, 10.38], [-8.25, -5.76, 10.72], [-2.06, -3.67, 11.19], [-8.24, -10.66, 11.95], [-8.25, -1.86, 12.16], [-2.06, -7.15, 12.27], [-8.24, -14.09, 12.84], [-2.06, -12.05, 13.54], [-8.24, -8.44, 13.83], [-2.06, -4.82, 14.12], [-8.24, -2.78, 14.82], [-2.06, -9.75, 15.31], [-2.07, -0.83, 15.54], [-8.24, -6.23, 15.72], [-2.05, -13.26, 16.66], [-8.24, -11.07, 16.9], [-2.07, -7.59, 17.22], [-8.25, -3.93, 17.55], [-2.1, -1.89, 18.14], [-8.26, -8.71, 18.92], [-8.24, -0.31, 19.43], [-1.95, -5.48, 19.13], [-8.22, -12.43, 19.34], [-2.06, -10.48, 20.29], [-7.53, -1.22, 31.5], [-0.61, -2.24, 29.1], [-7.53, -1.22, 26.65], [-0.77, -1.96, 23.98], [-6.27, -1.14, 21.45], [-1.94, -3.25, 31.5], [-3.26, -4.27, 29.1], [-1.94, -3.25, 26.65], [-3.68, -4.0, 24.01], [-1.8, -3.96, 21.87], [-4.73, -2.24, 31.5], [-6.05, -3.25, 29.1], [-4.74, -2.24, 26.65], [-6.34, -2.86, 24.34], [-4.18, -3.13, 20.42], [-1.79, -6.29, 31.5], [-3.11, -7.3, 29.1], [-1.79, -6.29, 26.65], [-3.28, -7.04, 24.12], [-4.08, -5.94, 21.4], [-4.59, -5.27, 31.5], [-5.91, -6.29, 29.1], [-4.59, -5.27, 26.65], [-6.12, -6.14, 24.09], [-6.48, -4.21, 21.97], [-7.38, -4.26, 31.5], [-8.7, -5.28, 29.1], [-7.39, -4.26, 26.65], [-8.92, -5.06, 24.24], [-8.21, -3.07, 20.18], [-1.64, -9.32, 31.5], [-2.96, -10.34, 29.1], [-1.64, -9.32, 26.65], [-2.93, -10.02, 24.35], [-2.33, -8.09, 21.52], [-4.44, -8.31, 31.5], [-5.76, -9.33, 29.1], [-4.44, -8.31, 26.65], [-5.84, -9.14, 24.21], [-5.94, -7.94, 21.47], [-7.24, -7.3, 31.5], [-8.56, -8.32, 29.1], [-7.24, -7.3, 26.65], [-8.65, -8.06, 24.18], [-8.33, -6.41, 21.42], [-9.74, -12.36, 31.5], [-2.81, -13.38, 29.1], [-9.74, -12.36, 26.65], [-3.33, -13.14, 24.15], [-10.0, -12.76, 21.88], [-4.29, -11.35, 31.5], [-5.61, -12.37, 29.1], [-4.29, -11.35, 26.65], [-5.86, -12.04, 24.44], [-4.18, -10.79, 22.08], [-7.09, -10.34, 31.5], [-8.41, -11.35, 29.1], [-7.09, -10.34, 26.65], [-8.62, -11.26, 24.41], [-8.2, -10.04, 22.02], [-2.08, -0.21, 31.5], [-3.4, -1.23, 29.1], [-2.09, -0.21, 26.65], [-3.75, -1.02, 23.95], [-2.0, -0.78, 21.47], [-6.94, -13.37, 31.5], [-6.2, -0.22, 29.1], [-6.94, -13.37, 26.65], [-8.54, -14.05, 24.17], [-6.5, -12.85, 21.9]], "relaxed_positions_A": [[-4.12, -10.39, 6.9], [-6.19, -6.5, 7.18], [-4.13, -4.63, 8.18], [-6.18, -11.39, 8.58], [-6.18, -2.56, 8.4], [-4.12, -8.03, 8.63], [-4.12, -0.9, 9.58], [-4.12, -13.0, 10.03], [-6.18, -9.27, 10.38], [-4.12, -5.76, 10.72], [-6.18, -3.67, 11.19], [-4.12, -10.66, 11.95], [-4.12, -1.86, 12.16], [-6.18, -7.15, 12.27], [-4.12, -14.09, 12.84], [-6.18, -12.05, 13.54], [-4.12, -8.44, 13.83], [-6.18, -4.82, 14.12], [-4.12, -2.78, 14.82], [-6.18, -9.73, 15.32], [-6.18, -0.83, 15.53], [-4.13, -6.24, 15.74], [-6.19, -13.23, 16.62], [-4.12, -11.11, 16.9], [-6.18, -7.6, 17.27], [-4.13, -3.98, 17.6], [-6.16, -1.9, 18.11], [-4.11, -8.83, 18.88], [-4.14, -0.32, 19.43], [-6.25, -5.43, 19.13], [-4.13, -12.43, 19.36], [-6.18, -10.49, 20.25], [-8.24, -10.39, 6.9], [-2.06, -6.5, 7.18], [-8.25, -4.63, 8.18], [-2.06, -11.39, 8.58], [-2.06, -2.56, 8.4], [-8.25, -8.03, 8.63], [-8.25, -0.9, 9.58], [-8.25, -13.0, 10.03], [-2.06, -9.27, 10.38], [-8.25, -5.76, 10.72], [-2.06, -3.67, 11.19], [-8.24, -10.66, 11.95], [-8.25, -1.86, 12.16], [-2.06, -7.15, 12.27], [-8.24, -14.09, 12.84], [-2.06, -12.05, 13.54], [-8.24, -8.44, 13.83], [-2.06, -4.82, 14.12], [-8.24, -2.78, 14.82], [-2.06, -9.73, 15.32], [-2.06, -0.83, 15.54], [-8.24, -6.25, 15.75], [-2.06, -13.22, 16.58], [-8.24, -11.08, 16.91], [-2.07, -7.59, 17.26], [-8.25, -3.94, 17.54], [-2.09, -1.9, 18.13], [-8.26, -8.75, 18.93], [-8.24, -0.31, 19.37], [-2.0, -5.44, 19.14], [-8.24, -12.42, 19.35], [-2.07, -10.51, 20.26], [-7.51, -1.23, 31.57], [-0.58, -2.25, 29.17], [-7.51, -1.23, 26.72], [-0.78, -1.96, 24.06], [-6.26, -1.11, 21.43], [-1.92, -3.25, 31.57], [-3.23, -4.27, 29.17], [-1.92, -3.25, 26.72], [-3.66, -3.99, 24.11], [-1.86, -4.02, 21.92], [-4.71, -2.24, 31.57], [-6.03, -3.26, 29.17], [-4.72, -2.24, 26.72], [-6.34, -2.84, 24.37], [-4.16, -3.15, 20.42], [-1.77, -6.29, 31.57], [-3.09, -7.31, 29.17], [-1.77, -6.29, 26.72], [-3.26, -7.03, 24.16], [-4.09, -6.03, 21.5], [-4.57, -5.28, 31.57], [-5.88, -6.3, 29.17], [-4.57, -5.28, 26.72], [-6.11, -6.09, 24.19], [-6.41, -4.21, 21.99], [-7.36, -4.27, 31.57], [-8.68, -5.28, 29.17], [-7.37, -4.27, 26.72], [-8.9, -5.05, 24.27], [-8.22, -3.11, 20.22], [-1.62, -9.33, 31.57], [-2.94, -10.35, 29.17], [-1.62, -9.33, 26.72], [-2.98, -10.02, 24.43], [-2.24, -8.1, 21.54], [-4.42, -8.32, 31.57], [-5.74, -9.33, 29.17], [-4.42, -8.32, 26.72], [-5.86, -9.09, 24.25], [-6.03, -7.98, 21.47], [-7.22, -7.3, 31.57], [-8.53, -8.32, 29.17], [-7.22, -7.3, 26.72], [-8.65, -8.07, 24.18], [-8.3, -6.36, 21.47], [-9.72, -12.37, 31.57], [-2.79, -13.38, 29.17], [-9.72, -12.37, 26.72], [-3.32, -13.13, 24.23], [-10.12, -12.74, 21.9], [-4.27, -11.35, 31.57], [-5.59, -12.37, 29.17], [-4.27, -11.35, 26.72], [-5.83, -12.0, 24.47], [-4.18, -10.6, 22.07], [-7.07, -10.34, 31.57], [-8.39, -11.36, 29.17], [-7.07, -10.34, 26.72], [-8.61, -11.24, 24.47], [-8.2, -10.15, 22.03], [-2.06, -0.22, 31.57], [-3.38, -1.23, 29.17], [-2.07, -0.22, 26.72], [-3.71, -1.0, 24.1], [-2.01, -0.89, 21.41], [-6.92, -13.38, 31.57], [-6.18, -0.22, 29.17], [-6.92, -13.38, 26.72], [-8.52, -14.02, 24.17], [-6.36, -12.84, 21.89]], "largest_force_eV_per_A": 0.015}, "notes_on_the_results": {"warnings": ["The joined cell has rearranged, moving an atom of Li in Li by 2.4 Å, and another search could end elsewhere."]}, "run_times": ["structure search with the learned potential PET-MAD and D3 (134 atoms): 155 s on 16 vCPUs (Intel Xeon).", "r²SCAN+rVV10 relaxation of a slab in our DFT code, 4 runs (64 to 134 atoms): 62 to 506 s each on 16 vCPUs (AMD EPYC, Intel Xeon).", "r²SCAN+rVV10 single point of a slab in our DFT code, 4 runs (64 to 134 atoms): 74 to 173 s each on 16 vCPUs (Intel Xeon).", "r²SCAN+rVV10 relaxation of a slab in our DFT code (70 atoms): 65 s on 16 vCPUs (Intel Xeon).", "r²SCAN+rVV10 single point of a slab in our DFT code (70 atoms): 73 s on 16 vCPUs (Intel Xeon)."]}